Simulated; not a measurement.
{"formula": "Sc3Au4Ge2Si2", "space_group": "Immm", "property": "plasma frequency and Fermi velocity", "method": {"name": "r²SCAN", "program": "The DFT code and BoltzTraP2 26.3.1", "known_error": "In our tests on 28 metals, its plasma frequencies missed the measured ones by 13% in the median and were mostly too high, most of all in the magnets Fe and FeSn, at 1.7 and 2.6 times the measured."}, "notes": ["BoltzTraP2 interpolated the bands from 454 irreducible k-points. The sums over the Fermi surface are at 300 K, without spin–orbit coupling. The plasma frequency is Drude's, unscreened. All electrons are taken to have one mean free path λ, which isn't calculated. Correlations that make electrons heavier are left out."], "values": {"plasma_frequency_eV": 2.76, "rms_fermi_velocity_1e5_m_per_s": 4.94, "resistivity_times_mean_free_path_1e-16_ohm_m2": 35.9, "lowest_plasma_frequency_eV": 1.96, "highest_plasma_frequency_eV": 3.62, "resistivity_times_mean_free_path_along_best_axis_1e-16_ohm_m2": 23.5, "resistivity_times_mean_free_path_along_worst_axis_1e-16_ohm_m2": 67.8}, "structure": {"cell": {"a": 4.12, "b": 6.846, "c": 13.964}, "sites": [["Sc", "2a", 0, 0, 0], ["Sc", "4j", 0.5, 0, 0.3772], ["Au", "8l", 0, 0.2956, 0.3282], ["Ge", "4h", 0, 0.1855, 0.5], ["Si", "4i", 0, 0, 0.2164]], "relaxed_in": "r²SCAN", "starting_structure": "a calculated one from the Open Quantum Materials Database"}, "ground_state": {"method": "r²SCAN", "program": "dft", "energy_above_hull_meV_per_atom": 80, "magnetic_order": "none"}, "notes_on_the_results": {"notes": ["The plasma frequency is 3.62 eV along a, 2.44 along b and 1.96 along c, with a root mean square of 2.76. On their own k-mesh, these sums have 0.21 states per eV and atom at the Fermi level.", "The resistivity times λ is 23.5 × 10⁻¹⁶ Ω m² along a, 38.3 along b and 67.8 along c, with a harmonic mean of 35.9."]}, "run_times": {"this_property": ["r²SCAN single point with band energies, 5 runs (11 atoms, 240 k-points): from 13 s (bands at 77 k-points) to 21 s (bands at 320 k-points) on 16 vCPUs, summing to 75 s.", "BoltzTraP2, band interpolation and Boltzmann transport, 3 runs (11 atoms, 5 bands): from 3 s (77 irreducible k-points) to 4 s (454 irreducible k-points) on 4 vCPUs (Intel Xeon), summing to 10 s.", "Together these used 21 vCPU-minutes."]}}